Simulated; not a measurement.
{"material": "amorphous SiO₂/largely crystalline HfO₂ with an oxide layer of 50% Ca and 50% Ga", "family": "dipole layers between amorphous silica and largely crystalline hafnia", "design": {"dopant": "Ca", "codopant": "Ga", "share": 50}, "added_cations_1e14_per_cm2": {"Ca": 3.63, "Ga": 3.63}, "method": "Learned potentials made this structure. NEP89 quenched the two films, and PET-MAD relaxed them, and then, with every mass set to 25 u, melted the middle of the stack at 5000 K, held it at 3200 K for 4.5 ps, cooled it to 1400 K in 9 ps and then to 100 K, and relaxed it. r²SCAN at 500 eV (PAW, Γ point, dipole correction) then relaxed it for up to 12 steps, towards 0.12 eV/Å. Atoms tagged 0 stayed where the potentials put them, and those tagged 2 moved as one body. The undoped stacks' and crystalline oxides' values were calculated beforehand in the DFT code, with the same PAW files. A threshold shift is the vacuum step of a blank, which is the same stack with a layer of HfO₂, less this stack's.", "check_against_measurements": "This method missed its check: for six elements, differences between mean shifts were 0.32 V off, where 0.25 was allowed and predicting no change gives 0.44. That supports a large change's direction, and not its size. The other quantities are unchecked. No measured shift was compared for Ca. No measured shift was compared for Ga.", "limits": "There is no silicon channel, gate metal or fixed charge, and the layer was put at the interface by hand. The potentials have no explicit long-range electrostatics. PET-MAD's energies favour large dipoles more than r²SCAN's do, so it probably exaggerates differences between layers. The slab's free faces can set its gap. The melt's height is fixed by an assumed volume for each oxide, which the added thickness mostly repeats.", "note": "This is one small glass. Its step scatters from glass to glass by 0.6 to 1.2 V, depending on the layer, so only the mean of many is a prediction. A state's shares are as the DFT code divides it among the atoms, and another division would give other shares.", "zero_of_the_shifts": "The blank only adds HfO₂ to HfO₂, which should shift nothing, yet its vacuum step lies 0.26 ± 0.05 V from that of the stack with no layer, for an unknown cause. So the zero of these shifts is unsure by about that much, and those from the blank were mostly more negative than the measured ones.", "threshold_shift_of_all_cells_V": {"mean": -0.454, "standard_error": 0.081, "cells": 127, "mean_from_the_stack_with_no_layer": -0.193}, "r2SCAN": {"vacuum_step_hafnia_less_silica_eV": -2.045, "slab_gap_eV": 4.06, "highest_filled_state_shares": {"O": 0.94, "Si": 0.0, "Hf": 0.01, "Ga": 0.03, "Ca": 0.02}, "lowest_empty_state_shares": {"O": 0.4, "Si": 0.0, "Hf": 0.6, "Ga": 0.0, "Ca": 0.0}, "threshold_shift_V": 0.627, "largest_force_left_eV_per_angstrom": 0.094, "dopants": {"Ca": {"effective_coordination_number": 5.65, "oxygen_bond_angstrom": 2.394, "share_of_its_oxygens_on_Si": 0.45, "share_of_its_oxygens_on_Hf": 0.55}, "Ga": {"effective_coordination_number": 4.18, "oxygen_bond_angstrom": 1.868, "share_of_its_oxygens_on_Si": 0.56, "share_of_its_oxygens_on_Hf": 0.38}}, "Si_O_Si_bridges": 41, "oxygens_on_one_Si": 14, "O_O_bonds": 0}, "structure_from_the_learned_potentials": {"cell_angstrom": [10.5, 10.5, 29.0], "elements": "O O O O O O Si O O O O O Si Si O O Si O O Si O O Si Si O O O Si O Si Si O O O O O Si O O O Si O O Si Si Si O Si Si Si Si Si O O Si Si O O O O O Si O O Si O O O O O O O Hf O Hf Hf O Hf Hf Hf O Hf O O O O O O O Hf Hf O Hf Hf O O O O Hf O O O Hf O O O O Hf O O O O O Hf O O O Hf Hf Hf O Hf O O O Hf Hf O O O O O O O O O O Hf Hf O O O Hf O O O Ga O Ca Ga O Ca O O Ga Ca Ca O O O O Ga", "tags": "110111010000111101000011111101010110011010100010111110011111100110000001211121212222122121212111212211212112111221112111122221221122122221211122111111111111111111", "positions_angstrom": [[6.998, 4.523, 11.26], [3.005, 10.213, 13.438], [5.738, 10.232, 6.532], [0.162, 5.843, 14.289], [2.798, 4.954, 14.173], [4.589, 1.858, 10.749], [6.43, 6.566, 7.761], [1.452, 5.695, 11.953], [1.25, 0.537, 7.646], [0.655, 1.933, 5.525], [3.642, 8.702, 6.971], [6.142, 5.999, 9.282], [6.204, 5.328, 12.422], [5.272, 6.96, 10.259], [10.056, 1.307, 9.318], [6.061, 10.395, 11.234], [0.728, 7.141, 8.162], [2.259, 1.952, 9.64], [9.621, 7.134, 5.615], [8.644, 1.46, 8.5], [10.139, 5.967, 7.919], [3.02, 0.403, 5.852], [4.28, 4.553, 14.793], [9.752, 2.941, 13.037], [8.427, 9.446, 11.941], [0.773, 3.532, 13.182], [10.275, 7.708, 12.134], [1.331, 5.038, 13.442], [0.461, 9.756, 5.42], [6.825, 9.146, 11.895], [0.999, 1.764, 8.682], [4.997, 6.13, 11.632], [2.16, 6.698, 7.509], [0.941, 7.252, 9.775], [7.001, 2.159, 11.965], [4.944, 6.432, 7.046], [1.363, 0.512, 6.029], [7.791, 2.535, 9.44], [9.301, 3.302, 11.507], [7.773, 0.113, 8.274], [3.548, 0.974, 9.849], [8.379, 9.39, 6.103], [7.32, 6.164, 13.318], [7.14, 9.61, 7.16], [4.124, 10.233, 6.91], [3.674, 7.267, 7.681], [10.219, 9.656, 17.885], [10.28, 2.947, 6.51], [1.126, 7.167, 11.385], [9.91, 9.247, 12.573], [2.291, 9.709, 12.077], [7.791, 3.141, 10.955], [0.317, 1.892, 17.873], [0.056, 8.493, 7.566], [9.87, 8.713, 6.113], [5.649, 1.301, 11.872], [9.615, 1.374, 13.3], [0.699, 10.108, 12.018], [5.374, 4.5, 13.551], [2.355, 8.094, 11.913], [1.757, 7.167, 16.419], [9.252, 5.818, 6.563], [8.962, 2.128, 7.048], [6.362, 8.035, 10.808], [0.579, 3.092, 16.72], [9.746, 4.379, 5.919], [3.961, 7.389, 9.276], [6.796, 8.162, 7.824], [7.65, 5.815, 6.968], [4.055, 0.388, 8.403], [0.745, 3.134, 7.825], [3.05, 10.244, 10.754], [5.097, 6.55, 22.05], [1.592, 4.086, 19.386], [5.066, 0.223, 18.013], [8.487, 5.608, 18.026], [5.096, 2.666, 23.523], [6.811, 8.221, 19.462], [3.346, 3.962, 23.153], [1.6, 0.126, 18.107], [1.597, 2.667, 23.526], [6.848, 9.214, 23.151], [10.347, 0.184, 21.765], [6.846, 2.713, 21.569], [3.403, 9.286, 17.804], [5.099, 7.919, 23.521], [5.096, 10.359, 23.575], [5.21, 1.14, 13.425], [3.344, 2.712, 21.568], [1.539, 5.755, 17.898], [3.346, 9.213, 23.151], [8.538, 9.338, 19.712], [6.844, 3.963, 23.153], [10.318, 3.036, 19.536], [6.696, 1.615, 17.877], [1.567, 1.514, 19.971], [3.346, 0.185, 21.761], [10.008, 4.175, 17.391], [8.594, 6.549, 22.051], [10.35, 7.963, 21.565], [1.608, 9.272, 19.6], [8.633, 1.599, 19.73], [10.347, 9.21, 23.152], [3.261, 1.443, 17.936], [3.348, 5.435, 21.764], [10.229, 6.807, 17.974], [5.072, 1.569, 19.885], [1.596, 6.549, 22.049], [1.909, 4.014, 16.792], [6.774, 6.902, 17.847], [4.982, 0.322, 15.939], [8.597, 7.918, 23.522], [8.596, 10.36, 23.58], [6.783, 2.96, 19.354], [4.393, 3.101, 15.443], [4.84, 4.009, 19.196], [10.347, 2.71, 21.571], [8.433, 0.26, 18.097], [10.277, 8.226, 19.478], [3.234, 2.756, 19.484], [9.906, 9.39, 14.219], [5.098, 1.3, 22.05], [3.348, 7.962, 21.566], [1.596, 5.108, 23.576], [5.096, 5.109, 23.578], [5.234, 5.582, 17.971], [1.596, 1.299, 22.053], [8.598, 2.668, 23.526], [6.836, 9.56, 17.822], [8.62, 4.142, 19.584], [8.593, 5.109, 23.579], [6.845, 5.435, 21.763], [1.534, 6.796, 19.86], [6.85, 7.964, 21.566], [1.596, 7.917, 23.52], [6.849, 0.187, 21.763], [1.597, 10.358, 23.578], [3.376, 8.042, 19.486], [10.345, 3.963, 23.155], [5.058, 9.323, 19.623], [5.183, 6.77, 19.899], [8.514, 6.796, 19.836], [8.598, 1.3, 22.054], [10.344, 5.435, 21.765], [6.262, 8.944, 13.42], [1.713, 10.138, 16.097], [4.79, 9.894, 14.196], [8.715, 3.66, 14.106], [6.468, 2.029, 15.299], [2.843, 8.601, 16.09], [4.878, 5.607, 15.93], [6.342, 7.328, 15.174], [0.624, 2.141, 15.427], [4.297, 8.326, 15.091], [9.945, 0.674, 14.937], [10.26, 7.799, 15.8], [2.92, 1.491, 15.093], [6.89, 4.313, 17.768], [8.603, 0.773, 16.15], [8.432, 6.282, 15.929], [3.41, 6.434, 18.176], [8.796, 5.456, 14.323]]}, "structure_after_r2SCAN": {"cell_angstrom": [10.5, 10.5, 29.0], "elements": "O O O O O O Si O O O O O Si Si O O Si O O Si O O Si Si O O O Si O Si Si O O O O O Si O O O Si O O Si Si Si O Si Si Si Si Si O O Si Si O O O O O Si O O Si O O O O O O O Hf O Hf Hf O Hf Hf Hf O Hf O O O O O O O Hf Hf O Hf Hf O O O O Hf O O O Hf O O O O Hf O O O O O Hf O O O Hf Hf Hf O Hf O O O Hf Hf O O O O O O O O O O Hf Hf O O O Hf O O O Ga O Ca Ga O Ca O O Ga Ca Ca O O O O Ga", "tags": "110111010000111101000011111101010110011010100010111110011111100110000001211121212222122121212111212211212112111221112111122221221122122221211122111111111111111111", "positions_angstrom": [[6.675, 4.322, 11.106], [2.859, 10.12, 13.282], [5.738, 10.232, 6.532], [-0.13, 5.563, 14.055], [2.518, 4.704, 14.026], [4.469, 1.734, 10.788], [6.43, 6.566, 7.761], [1.303, 5.47, 11.799], [1.25, 0.537, 7.646], [0.655, 1.933, 5.525], [3.642, 8.702, 6.971], [6.142, 5.999, 9.282], [5.891, 5.069, 12.292], [5.182, 6.858, 10.247], [10.046, 1.332, 9.327], [5.9, 10.228, 11.195], [0.728, 7.141, 8.162], [2.228, 1.917, 9.669], [9.621, 7.134, 5.615], [8.644, 1.46, 8.5], [10.139, 5.967, 7.919], [3.02, 0.403, 5.852], [3.995, 4.271, 14.578], [9.532, 2.703, 12.885], [8.308, 9.275, 11.734], [0.574, 3.246, 13.037], [10.138, 7.476, 12.001], [1.08, 4.773, 13.255], [0.461, 9.756, 5.42], [6.716, 9.021, 11.87], [0.999, 1.764, 8.682], [4.751, 5.967, 11.536], [2.16, 6.698, 7.509], [0.954, 7.237, 9.75], [6.924, 1.976, 11.857], [4.944, 6.432, 7.046], [1.363, 0.512, 6.029], [7.698, 2.503, 9.342], [9.089, 3.323, 11.441], [7.773, 0.113, 8.274], [3.467, 0.875, 9.84], [8.379, 9.39, 6.103], [6.997, 5.855, 13.223], [7.14, 9.61, 7.16], [4.124, 10.233, 6.91], [3.674, 7.267, 7.681], [9.795, 9.14, 17.538], [10.28, 2.947, 6.51], [1.044, 6.989, 11.333], [9.765, 9.018, 12.369], [2.154, 9.542, 11.951], [7.609, 3.039, 10.857], [-0.112, 1.387, 17.553], [0.056, 8.493, 7.566], [9.87, 8.713, 6.113], [5.556, 1.151, 11.845], [9.335, 1.125, 12.975], [0.555, 9.889, 11.864], [5.043, 4.133, 13.316], [2.242, 7.914, 11.936], [1.439, 6.749, 16.168], [9.252, 5.818, 6.563], [8.962, 2.128, 7.048], [6.254, 7.859, 10.883], [0.157, 2.603, 16.425], [9.746, 4.379, 5.919], [3.961, 7.389, 9.276], [6.796, 8.162, 7.824], [7.65, 5.815, 6.968], [4.055, 0.388, 8.403], [0.745, 3.134, 7.825], [2.9, 10.082, 10.622], [4.656, 5.967, 21.706], [1.152, 3.553, 19.069], [4.649, -0.278, 17.783], [8.091, 5.128, 17.691], [4.656, 2.083, 23.179], [6.391, 7.696, 19.145], [2.906, 3.379, 22.809], [1.184, -0.399, 17.772], [1.156, 2.083, 23.182], [6.407, 8.63, 22.807], [9.906, -0.4, 21.421], [6.406, 2.129, 21.225], [3.057, 8.768, 17.514], [4.659, 7.335, 23.177], [4.656, 9.775, 23.231], [5.135, 0.96, 13.386], [2.904, 2.128, 21.224], [1.127, 5.252, 17.556], [2.906, 8.629, 22.807], [8.118, 8.804, 19.375], [6.404, 3.379, 22.809], [9.877, 2.503, 19.22], [6.31, 1.104, 17.629], [1.142, 0.964, 19.637], [2.906, -0.399, 21.417], [9.593, 3.688, 17.066], [8.154, 5.965, 21.707], [9.91, 7.38, 21.221], [1.198, 8.719, 19.244], [8.239, 1.042, 19.426], [9.906, 8.627, 22.808], [2.819, 0.955, 17.612], [2.907, 4.852, 21.42], [9.847, 6.31, 17.661], [4.62, 1.013, 19.559], [1.156, 5.965, 21.705], [1.508, 3.494, 16.494], [6.368, 6.391, 17.549], [4.608, 0.024, 15.767], [8.157, 7.334, 23.178], [8.156, 9.776, 23.236], [6.363, 2.466, 19.05], [4.091, 2.883, 15.365], [4.448, 3.453, 18.871], [9.907, 2.127, 21.227], [8.008, -0.253, 17.775], [9.864, 7.703, 19.153], [2.785, 2.256, 19.153], [9.652, 9.117, 14.005], [4.657, 0.716, 21.706], [2.907, 7.378, 21.222], [1.156, 4.525, 23.232], [4.656, 4.525, 23.234], [4.846, 5.055, 17.648], [1.156, 0.715, 21.709], [8.158, 2.084, 23.182], [6.405, 9.043, 17.482], [8.182, 3.602, 19.257], [8.152, 4.525, 23.235], [6.405, 4.851, 21.419], [1.116, 6.248, 19.533], [6.41, 7.38, 21.222], [1.156, 7.333, 23.176], [6.409, -0.397, 21.419], [1.157, 9.774, 23.234], [2.96, 7.482, 19.149], [9.905, 3.379, 22.811], [4.654, 8.767, 19.361], [4.775, 6.208, 19.561], [8.107, 6.253, 19.511], [8.158, 0.716, 21.71], [9.904, 4.851, 21.421], [6.209, 8.838, 13.415], [1.39, 9.651, 15.813], [4.595, 9.686, 14.045], [8.531, 3.338, 14.042], [6.17, 1.8, 15.293], [2.547, 8.158, 15.752], [4.606, 5.376, 15.634], [6.085, 7.099, 15.067], [0.263, 1.663, 15.139], [4.029, 8.036, 14.775], [9.49, 0.369, 14.614], [9.971, 7.492, 15.554], [2.629, 1.215, 15.024], [6.499, 3.789, 17.398], [8.18, 0.399, 15.866], [8.127, 5.941, 15.715], [3.002, 5.833, 17.894], [8.514, 5.144, 14.111]]}, "run_times": ["melt and quench of 2 cells with the learned potential PET-MAD, 64 runs (162 atoms): 1,924 to 5,153 s each on 4 vCPUs (AMD EPYC, Intel Xeon).", "r²SCAN relaxation, 127 runs (162 atoms): 104 to 951 s each on 16 vCPUs (AMD EPYC, Intel Xeon).", "HSE06 single point, 4 runs (162 atoms): 453 to 1,264 s each on 16 vCPUs (AMD EPYC, Intel Xeon)."]}